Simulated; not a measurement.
{"formula": "TaNbMoCr", "space_group": "F-43m", "property": "magnetic ground state among collinear orders", "method": {"name": "r²SCAN", "program": "dft", "known_error": "On metals of V to Ni other than oxides and halides in our tests, it told rightly whether a magnet has a net moment or is an antiferromagnet in 82 of 96, made strong magnets' net moments 14% too large on average, and gave moments to 13 of 22 that have no magnetic order. Its competing phases and elements may have used any of our builds. Put on one zero, their energies agreed within 0.13 meV per atom in nine of ten, but about one magnetic run in fifty ended in another state."}, "notes": ["The moments are spins alone, and a site's is that within a sphere whose radius is about 0.4 of its atom's shortest bond.", "The values with spin–orbit coupling rest on a further run, with no atom moved and the spins started along c. All the others leave it out.", "r²SCAN puts the magnetic metals Cr, Fe and Co too low in energy beside many of their compounds, so one that has been made can seem unstable, most of all where that element is among its competing phases.", "Plain r²SCAN's moments in the antiferromagnetic metals that we tested were about right where the measured ones are large, but 1 to 2 μB too high where those are about 2 μB or less. Plain r²SCAN also gives moments, small or large, to many metals that have no magnetic order."], "caution": "Some of these results are doubtful; see the notes after them.", "structure": {"cell": {"a": 6.335}, "sites": [["Ta", "4a", 0, 0, 0], ["Nb", "4b", 0.5, 0.5, 0.5], ["Mo", "4c", 0.25, 0.25, 0.25], ["Cr", "4d", 0.75, 0.75, 0.75]], "relaxed_in": "r²SCAN", "starting_structure": "a calculated one from the Alexandria database"}, "values": {"magnetic_order": "antiferromagnetic", "kind_of_order_is_decided_in_this_method": true, "net_moment_μB_per_formula_unit": 0.0, "site_moments_μB": {"Mo": [0.05, -0.05], "Cr": [1.46, -1.46]}, "with_spin_orbit": {"sizes_of_spin_moments_μB": {"Cr": 1.45}}, "without_it_on_the_same_k_points": {"sizes_of_spin_moments_μB": {"Cr": 1.45}}, "list_of_orders": [{"order": "the ground state's order (spins opposed in 2/3 of the Cr–Cr pairs at 4.49 Å and none at 6.35 Å)", "energy_meV_per_magnetic_atom": -18.7}, {"order": "parallel spins (1.8 μB on Cr)", "energy_meV_per_magnetic_atom": 0}, {"order": "spins opposed in 2/3 of the Cr–Cr pairs at 4.49 Å and 1/3 at 6.35 Å", "energy_meV_per_magnetic_atom": 15.7}, {"order": "spins opposed in half of the Cr–Cr pairs at 4.49 Å and all at 6.35 Å", "energy_meV_per_magnetic_atom": 17.7}]}, "ground_state": {"method": "r²SCAN", "program": "dft", "energy_above_hull_meV_per_atom": 111}, "notes_on_the_results": {"notes": ["By their coarse meshes of k-points, the list's energies can be several meV off.", "Spins are opposed in 2/3 of the Cr–Cr pairs at 4.48 Å and in none at 6.34 Å. The spins form alternating (100) layers, 3.2 Å apart.", "This is the lowest state found from nine collinear starts. The list's distances and energies, per Cr, are from rougher runs with fewer k-points, on the structure relaxed from parallel spins. With the two compared states relaxed and with the full k-points, this state lies 16.8 meV per Cr below parallel spins. The list leaves out the state without moments, which lies at +42.", "In its magnetic order, a distortion strains the crystal by up to 0.5%, which is averaged out in the structure that is given."]}}